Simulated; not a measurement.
{"formula": "VCr2Si", "space_group": "P4_2/mmc", "property": "relaxed structure and formation energy", "method": {"name": "r²SCAN", "program": "dft", "known_error": "On magnetic metals in our tests, it missed measured formation enthalpies by 0.08 eV per atom and volumes by 2% on average. Its competing phases and elements may have used any of our builds. Put on one zero, their energies agreed within 0.13 meV per atom in nine of ten, but about one magnetic run in fifty ended in another state."}, "notes": ["A learned potential took the relaxation's first steps, and DFT finished it. No distortion of lower symmetry was looked for, except any that an order of spins or orbitals brings, so the crystal may be unstable against one.", "The hull is built from a list of measured and predicted phases of these elements, in the same method. Most of those were relaxed by a learned potential and then loosely by DFT, which in a few left the potential's cell as it was.", "In our tests the cohesive energies of 22 transition metals missed by 0.4 eV per atom on average, and a compound carries its elements' errors in proportion.", "The states at the Fermi level are averaged over about 0.1 eV.", "The formation energy is relative to bcc V, antiferromagnetic bcc Cr and diamond Si.", "r²SCAN puts the magnetic metals Cr, Fe and Co too low in energy beside many of their compounds, so one that has been made can seem unstable, most of all where that element is among its competing phases. In our tests, the formation energies of CoSb, Co₂P, Zr₂Co, HfCo₂, FeGe, FeSi and Cr₃Si lay about 0.1 to 0.2 eV per atom above measured ones, but those of Pt's alloys with Cr or Fe (CrPt₃, FePt, FePt₃ and Fe₃Pt) lay about as far below."], "caution": "Some of these results are doubtful; see the notes after them.", "values": {"formation_energy_eV_per_atom": -0.311, "energy_above_hull_meV_per_atom": 35, "cohesive_energy_eV_per_atom": 4.39, "band_gap_eV": 0.0, "states_at_fermi_level_per_eV_per_atom": 0.61, "unenhanced_sommerfeld_coefficient_mJ_per_K2_per_mol_of_atoms": 1.44, "density_g_per_cm3": 6.48, "volume_Å3_per_atom": 11.73, "magnetic_order": "antiferromagnetic", "kind_of_order_is_decided_in_this_method": false, "net_moment_μB_per_formula_unit": 0.0, "dimensions_of_bonding": 3, "is_polar": false, "nearest_neighbours_Å": {"Cr–Cr": 2.25, "V–V": 2.26, "Cr–Si": 2.54}, "neighbours": {"V": "2 V at 2.26 Å (180° apart), 4 Si at 2.54 Å and 8 Cr at 2.79 Å", "Cr": "6 Cr (1 at 2.25, 1 at 2.30 and 4 at 2.77 Å), 4 Si at 2.54 Å and 4 V at 2.79 Å", "Si": "8 Cr at 2.54 Å and 4 V at 2.54 Å [icosahedron]"}, "shortest_distances_of_other_pairs_Å": {"Si–Si": 3.94}, "lowest_mixture_of_other_formulas": [{"formula": "V3Cr3Si2", "space_group": "R32", "share_of_atoms": 0.5, "formation_energy_eV_per_atom": -0.393, "structure_is_from": "the Materials Project"}, {"formula": "VCr5Si2", "space_group": "P-4m2", "share_of_atoms": 0.5, "formation_energy_eV_per_atom": -0.243, "structure_is_from": "OQMD"}], "energy_above_that_mixture_meV_per_atom": 7}, "structure": {"cell": {"a": 4.551, "c": 4.529}, "sites": [["V", "2e", 0, 0, 0.25], ["Cr", "4k", 0.2524, 0.5, 0.5], ["Si", "2c", 0, 0.5, 0]], "relaxed_in": "r²SCAN", "before_relaxation": {"source": "a calculated one from the Open Quantum Materials Database", "space_group": "P4_2/mmc", "cell": {"a": 4.565, "c": 4.524}, "sites": [["V", "2e", 0, 0, 0.25], ["Cr", "4k", 0.2529, 0.5, 0.5], ["Si", "2c", 0, 0.5, 0]]}}, "notes_on_the_results": {"notes": ["The crystal lies 35 meV per atom above another structure of this formula, one built by analogy with a form of Mn₂VSi, in space group Fm-3m. That structure has a formation energy of −0.346 eV per atom and 12.4 Å³ per atom, and is listed with 4 atoms in its primitive cell. On its own mesh of k-points, that structure's gap is zero in r²SCAN.", "The magnetic order is undecided, since the lowest states are too close to rank with confidence. DFT often gives a metal weak moments that the real one lacks, so this one's may not be real."]}, "run_times": {"relaxation_and_ground_state": ["The learned potential PET-OMat, first guess at the structure, which DFT may not use (8 atoms): 6 s on 4 vCPUs (AMD EPYC).", "r²SCAN single point, 19 runs: from 8 s (8 atoms, 5×5×5 k-mesh, spin-polarised) to 61 s (16 atoms, 216 k-points, spin-polarised, light settings) on 4 vCPUs, summing to 8.0 min.", "r²SCAN single point, 3 runs (spin-polarised): from 12 s (16 atoms, 216 k-points, light settings) to 28 s (8 atoms, 896 k-points) on 16 vCPUs (AMD EPYC), summing to 59 s.", "r²SCAN relaxation, 2 runs (8 atoms, 392 k-points, 5 steps): 14 to 16 s each on 4 vCPUs (AMD EPYC).", "r²SCAN relaxation, 3 runs (8 atoms, 360 k-points, spin-polarised, 8 steps): 17 to 26 s each on 16 vCPUs (AMD EPYC), summing to 66 s.", "r²SCAN single point with band energies (8 atoms, 896 k-points, bands at 336 k-points, spin-polarised): 27 s on 16 vCPUs (AMD EPYC).", "Together these used 75 vCPU-minutes."]}}